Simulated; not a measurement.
{"reaction": "InH2(OH) → InH(OH) + H", "what": "Loss of H from dihydrido(hydroxo)indium as a radical, in the gas", "ligands": {"OH": "hydroxo"}, "about": "Each species is calculated as one uncharged molecule in vacuum, in its lowest form found, whatever its form in a real solid, liquid or vapour. Molecules are chosen to fill series, and some have never been made.", "series": ["Loss of H from MH2(OH) as a radical, in the gas", "Loss of X from In(OH)X2 as a radical, in the gas", "Loss of H from InH2Z as a radical, in the gas"], "method": {"program": "The DFT code, in Gaussian basis sets, with all electrons and scalar relativity (X2C).", "structures": "Shapes, conformers and spins were searched with the learned potential OrbMol-v2. The lowest few of each spin were then relaxed in PBE0-D3(BJ), which also gave the harmonic vibrations. That used x2c-TZVPPall on C and H, and the energies' basis on other atoms.", "energies": "Single points on those structures, each with a search for lower electronic states, in x2c-TZVPPall (quadruple zeta from K on) with added diffuse functions, and with no counterpoise correction. Open shells are unrestricted, and so is a singlet where that lowers it. Each species has the spin that is lowest in ωB97M-V, which is the main method. ωB97M(2) is a double hybrid.", "CCSD(T)": "On restricted Hartree–Fock orbitals, in x2c-TZVPPall, plus MP2's change on going to x2c-QZVPPall with added diffuse functions. Hf to Hg instead have cc-pwCVTZ-PP and cc-pwCVQZ-PP, with core potentials. The valence is correlated, with any shells just under it, and the rest is frozen. It isn't extrapolated to a complete basis.", "thermal_terms": "An ideal gas at 1 bar, of rigid rotors with PBE0-D3(BJ)'s unscaled harmonic vibrations. The entropy of modes under about 100 cm⁻¹ is damped by Grimme's formula. Only one conformer counts, so entropies and free energies of floppy molecules are rough. All the methods share these terms, and the spin–orbit shift.", "charges_and_bond_orders": "Intrinsic charges and spin populations come from the DFT code's own form of intrinsic atomic orbitals, and bond orders are Wiberg–Mayer indices in similar orbitals.", "spin_orbit_coupling": "Its shift is that of self-consistent two-component PBE0, in a triple-zeta basis with spin–orbit core potentials on heavy atoms. A light degenerate radical has its first-order lowering instead, and a free F, Cl or Br atom has its hydride's shift plus that lowering (an atom's from the DFT code's built-in PBE atom)."}, "check_against_measurements": "This reaction counts as unchecked, as the check had too few cases like it. On 36 measured main-group bond enthalpies (nearly all to H, halogens or alkyls, and none of them to Ga or In), ωB97M-V is off by a mean of 10 kJ/mol (3.1%), and passes the marks that were set beforehand.", "check_of_the_search": "Of 139 random reactions that were searched again, with 2.5 times the effort and other random starts, 0 of 263 species and 2 of 32 saddles came out over 4 kJ/mol lower. The largest fall in a barrier was 41 kJ/mol (13%). The reaction enthalpies moved by a mean of 0.1 kJ/mol (0.04%). That leaves out 1 whose repeat hadn't ended.", "products_less_reactants": {"enthalpy_at_298_K_kJ_per_mol": {"ωB97M-V": 294.1, "PBE0-D3(BJ)": 277.8, "r²SCAN-D4": 277.6, "ωB97M(2)": 291.4, "CCSD(T)": 292.6}, "agreement": "The 5 values agree on its sign. They span 17 kJ/mol, or 6% of ωB97M-V's.", "its_parts_kJ_per_mol": {"ωB97M-V electronic energy": 308.6, "spin–orbit shift": 0.1, "PBE0-D3(BJ) zero-point energy": -20.0, "heating to 298 K": 5.4}, "PBE0-D3(BJ)_entropy_at_298_K_J_per_mol_K": 114, "ωB97M-V_Gibbs_energy_at_1_bar_kJ_per_mol": {"298 K": 260, "500 K": 236, "700 K": 212}, "D3(BJ)_dispersion's_part_of_PBE0's_value_kJ_per_mol": 0.8}, "the_broken_bond_in_PBE0-D3(BJ)": {"ligand": "H", "distances_Å": {"In–H": 1.715}, "bond_order": 0.9, "relaxed_force_constant_N_per_m": 194, "ligand's_intrinsic_charge_e": -0.19, "ligand's_Bader_charge_e": -0.34, "electronic_energy_to_part_the_unrelaxed_fragments_kJ_per_mol": 294, "their_relaxation_afterwards_kJ_per_mol": {"the rest": -2, "the ligand": 0}}, "ceilings_on_the_rate": {"method": "A rough ceiling, as no path was searched: the equilibrium constant, times the rate at which the two products would rejoin if every collision of hard spheres 5 Å across did so, and at most kT/h. A barrier to rejoining, a change of spin or the need to line up makes the real rate lower, perhaps by powers of ten. It's the forward rate alone, in the high-pressure limit, so a small molecule at a reactor's pressure can be far slower, and a surface far faster. The rates aren't checked against measurements, and an error of 10 kJ/mol changes one 8-fold at 300 °C. The methods share their entropies, whose error can be tenfold too, and isn't in the spread.", "200 °C": {"log10_of_the_rate_per_s": {"ωB97M-V": -15.9, "PBE0-D3(BJ)": -14.1, "r²SCAN-D4": -14.0, "ωB97M(2)": -15.6, "CCSD(T)": -15.7}, "spread_across_methods_in_powers_of_ten": 1.8, "in_ωB97M-V": {"set_by": "the products' parting", "ΔH_kJ_per_mol": 296, "log10_of_the_prefactor_of_exp(−ΔH/RT)_per_s": 16.8}}, "300 °C": {"log10_of_the_rate_per_s": {"ωB97M-V": -10.2, "PBE0-D3(BJ)": -8.7, "r²SCAN-D4": -8.7, "ωB97M(2)": -10.0, "CCSD(T)": -10.1}, "spread_across_methods_in_powers_of_ten": 1.5, "in_ωB97M-V": {"set_by": "the products' parting", "ΔH_kJ_per_mol": 297, "log10_of_the_prefactor_of_exp(−ΔH/RT)_per_s": 16.8}}, "400 °C": {"log10_of_the_rate_per_s": {"ωB97M-V": -6.2, "PBE0-D3(BJ)": -5.0, "r²SCAN-D4": -4.9, "ωB97M(2)": -6.0, "CCSD(T)": -6.1}, "spread_across_methods_in_powers_of_ten": 1.3, "in_ωB97M-V": {"set_by": "the products' parting", "ΔH_kJ_per_mol": 297, "log10_of_the_prefactor_of_exp(−ΔH/RT)_per_s": 16.8}}}, "species": [{"species": "InH2(OH)", "name": "dihydrido(hydroxo)indium", "formula": "H3InO", "spin": "singlet", "starts_relaxed": {"by the learned potential": 24, "by DFT, until clearly higher": 3}, "in_PBE0-D3(BJ)": {"bonds_to_the_centre": [{"ligand": "H", "count": 2, "distances_Å": {"In–H": 1.706}, "bond_order": 0.93, "relaxed_force_constant_N_per_m": 202, "ligand's_intrinsic_charge_e": -0.17}, {"ligand": "OH", "count": 1, "distances_Å": {"In–O": 1.994}, "bond_order": 0.83, "relaxed_force_constant_N_per_m": 290, "ligand's_intrinsic_charge_e": -0.5}], "angles_degrees": {"H–In–H": [134], "H–In–O": [111, 115]}, "centre's_charge_e": {"intrinsic": 0.86, "Bader": 1.32}, "dipole_moment_D": 1.9, "highest_filled_level_eV": -8.27, "orbital_gap_eV": 6.74, "zero_point_energy_kJ_per_mol": 65.2, "entropy_at_298_K_J_per_mol_K": 276, "strongest_harmonic_infrared_bands_[cm⁻¹,km/mol]": [[406, 94], [541, 311], [793, 81], [1835, 144], [1873, 155]], "atoms_Å": "In 0.000 0.000 0.000; H 0.230 0.297 -1.664; H 0.142 0.962 1.413; O -0.554 -1.888 0.318; H -0.696 -2.103 1.240"}}, {"species": "InH(OH)", "name": "hydrido(hydroxo)indium", "formula": "H2InO", "spin": "doublet", "⟨S²⟩_in_ωB97M-V": 0.756, "starts_relaxed": {"by the learned potential": 24, "by DFT, until clearly higher": 3}, "in_PBE0-D3(BJ)": {"bonds_to_the_centre": [{"ligand": "H", "count": 1, "distances_Å": {"In–H": 1.767}, "bond_order": 0.9, "relaxed_force_constant_N_per_m": 147, "ligand's_intrinsic_charge_e": -0.16}, {"ligand": "OH", "count": 1, "distances_Å": {"In–O": 2.005}, "bond_order": 0.88, "relaxed_force_constant_N_per_m": 266, "ligand's_intrinsic_charge_e": -0.48}], "angles_degrees": {"H–In–O": [113]}, "centre's_charge_e": {"intrinsic": 0.64, "Bader": 0.95}, "centre's_intrinsic_spin_population": 0.69, "dipole_moment_D": 2.03, "highest_filled_level_eV": -5.89, "orbital_gap_eV": 2.89, "zero_point_energy_kJ_per_mol": 45.1, "entropy_at_298_K_J_per_mol_K": 276, "strongest_harmonic_infrared_bands_[cm⁻¹,km/mol]": [[344, 46], [563, 97], [738, 95], [1582, 207], [3913, 58]], "atoms_Å": "In 0.000 0.000 0.000; H -1.032 1.383 0.378; O 1.396 -0.359 1.393; H 1.973 -1.104 1.217"}}, {"species": "H", "name": "hydrogen atom", "formula": "H", "smiles": "[H]", "spin": "doublet", "⟨S²⟩_in_ωB97M-V": 0.75}], "run_times": ["search over shapes, conformers and spins, with the learned potential OrbMol-v2, 2 runs (4 to 5 atoms): 17 to 19 s each on 4 vCPUs (AMD EPYC).", "PBE0-D3(BJ) relaxations and vibrations, in the DFT code, 3 runs (1 to 5 atoms): 4 to 129 s each on 4 vCPUs (AMD EPYC, Intel Xeon).", "single points in four functionals, with PBE0's charges and bond orders, in the DFT code, 3 runs (1 to 5 atoms): 7 to 53 s each on 4 vCPUs (AMD EPYC, Intel Xeon).", "PBE0 single points without and with spin–orbit coupling, in the DFT code, 3 runs (1 to 5 atoms): 3 to 14 s each on 4 vCPUs (AMD EPYC).", "CCSD(T) in a triple-zeta basis, and MP2 in a quadruple-zeta one, in the DFT code (5 atoms): 12 s on 8 vCPUs (AMD EPYC).", "CCSD(T) in a triple-zeta basis, and MP2 in a quadruple-zeta one, in the DFT code, 2 runs (1 to 4 atoms): 2 to 26 s each on 4 vCPUs (AMD EPYC).", "PBE0-D3(BJ) single points of the two unrelaxed fragments, in the DFT code (4 atoms): 6 s on 4 vCPUs (AMD EPYC)."]}